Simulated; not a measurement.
{"formula": "Be2(AsO4)(OH)·2H2O", "space_group": "P2_1/c", "property": "relaxed structure and formation energy", "method": {"name": "r²SCAN+rVV10", "program": "dft", "known_error": "On layered crystals in our tests, it missed measured formation enthalpies by 0.08 eV per atom and volumes by 1.9% on average. Its competing phases and elements may have used one too. Put on one zero, their energies agreed within 0.13 meV per atom in nine of ten, but about one magnetic run in fifty ended in another state."}, "notes": ["The hull is built from a list of measured and predicted phases of these elements, in the same method. Most of those were relaxed by a learned potential and then loosely by DFT, which in a few left the potential's cell as it was.", "The formation energy leaves out zero-point energy, which matters with so much hydrogen.", "A label such as Be1 counts that element's sites, in the structure's order.", "Our list of phases has no other structure of this formula, so none was compared.", "The gap in r²SCAN+rVV10 is typically 20 to 30% too narrow, by our tests."], "values": {"formation_energy_eV_per_atom": -1.683, "energy_above_hull_meV_per_atom": 0, "cohesive_energy_eV_per_atom": 4.51, "band_gap_eV": 5.36, "gap_is_direct": false, "least_direct_gap_eV": 5.43, "density_g_per_cm3": 2.44, "volume_Å3_per_atom": 9.53, "magnetic_order": "none", "dimensions_of_bonding": 2, "is_polar": false, "nearest_neighbours_Å": {"H–O": 0.96, "Be–O": 1.6, "As–O": 1.68}, "neighbours": {"Be1 and Be2": "4 O at 1.60 to 1.67 Å [BeO₄ tetrahedron, angles 103 to 116°]", "H1, H3, H4 and H5": "1 O at 0.99 Å, facing 1 O at 1.62 to 1.72 Å (O–H···O 168 to 176°)", "H2": "1 O at 0.96 Å, facing 1 O at 2.37 Å (O–H···O 159°)", "As": "4 O at 1.68 Å [AsO₄ tetrahedron, angles 105 to 113°]", "O1 and O3": "1 H at 1.62 to 1.63 Å (bonded to another atom), 1 Be at 1.63 to 1.64 Å and 1 As at 1.68 Å", "O2 and O6": "1 Be at 1.61 to 1.62 Å and 1 As at 1.68 Å", "O4": "1 H at 0.96 Å and 2 Be at 1.60 Å (Be–O–Be 127°)", "O5 and O7": "2 H at 0.99 Å (106 to 107° apart) and 1 Be at 1.63 to 1.67 Å"}, "shortest_distances_of_other_pairs_Å": {"Be–Be": 2.86}, "lowest_mixture_of_other_formulas": [{"formula": "Be2(AsO4)(OH)·4H2O", "space_group": "P2_1/c", "share_of_atoms": 0.6, "formation_energy_eV_per_atom": -1.508, "structure_is_from": "the Materials Project"}, {"formula": "Be3(AsO4)2·2H2O", "space_group": "C2/c", "share_of_atoms": 0.362, "formation_energy_eV_per_atom": -1.815, "structure_is_from": "the Materials Project"}, {"formula": "BeO", "space_group": "P6_3mc", "share_of_atoms": 0.038, "formation_energy_eV_per_atom": -3.022, "structure_is_from": "the Materials Project"}], "energy_above_that_mixture_meV_per_atom": -6}, "structure": {"cell": {"a": 6.441, "b": 11.032, "c": 9.048, "beta": 117.18}, "sites": [["Be", "4e", 0.0806, 0.1949, 0.0515], ["Be", "4e", 0.3195, 0.0774, 0.6257], ["H", "4e", 0.2059, 0.0189, 0.9858], ["H", "4e", 0.2177, 0.1891, 0.7785], ["H", "4e", 0.3008, 0.6585, 0.759], ["H", "4e", 0.3186, 0.5422, 0.8691], ["H", "4e", 0.4258, 0.0854, 0.1246], ["As", "4e", 0.0771, 0.6153, 0.2057], ["O", "4e", 0.0793, 0.7425, 0.6387], ["O", "4e", 0.086, 0.6171, 0.3945], ["O", "4e", 0.1693, 0.0456, 0.4292], ["O", "4e", 0.222, 0.1969, 0.6738], ["O", "4e", 0.2683, 0.1001, 0.0307], ["O", "4e", 0.319, 0.5403, 0.2326], ["O", "4e", 0.4114, 0.5993, 0.8383]], "relaxed_in": "r²SCAN+rVV10", "before_relaxation": {"source": "a measured one from the Crystallography Open Database", "space_group": "P2_1/c", "cell": {"a": 6.481, "b": 11.097, "c": 9.107, "beta": 117.31}, "sites": [["Be", "4e", 0.0801, 0.1962, 0.0524], ["Be", "4e", 0.3165, 0.0764, 0.625], ["H", "4e", 0.212, 0.03, 0.993], ["H", "4e", 0.224, 0.188, 0.749], ["H", "4e", 0.328, 0.643, 0.773], ["H", "4e", 0.341, 0.548, 0.862], ["H", "4e", 0.385, 0.091, 0.105], ["As", "4e", 0.0754, 0.6164, 0.2046], ["O", "4e", 0.0793, 0.7431, 0.6375], ["O", "4e", 0.0845, 0.6191, 0.3919], ["O", "4e", 0.1701, 0.0476, 0.4287], ["O", "4e", 0.2225, 0.1963, 0.6726], ["O", "4e", 0.2662, 0.1002, 0.033], ["O", "4e", 0.3134, 0.5407, 0.2305], ["O", "4e", 0.4124, 0.5964, 0.8344]]}}, "measured": ["Measured at 120 K: a = 6.481 Å, b = 11.097 Å, c = 9.107 Å and β = 117.31° (Chemical Communications (Cambridge, United Kingdom), 2011; COD 7106245). The relaxed volume is 1.7% smaller. In the measured cell, the relaxed fractional coordinates put every atom but H within 0.06 Å of its measured place, and every H within 0.29 Å. A measured place of H is often rough, above all where it was found with X-rays, which hardly see H and put it too near the atom that it is bonded to."], "notes_on_the_results": {"notes": ["DFT reaches this structure both by itself and after a learned potential has taken the relaxation's first steps. No distortion of lower symmetry was looked for, except any that an order of spins or orbitals brings, so the crystal may be unstable against one.", "Through its 4 O, each Be shares corners with 1 Be (Be–O–Be 127°) and 2 As. Through its 4 O, As shares corners with 4 Be.", "The strongest bonds, judged by their lengths, form layers, and the shortest contact between those is H–O at 1.62 Å. Between atoms other than H it is O–O at 2.61 Å.", "The formation energy is relative to hcp Be, H₂ molecules, grey As and O₂ molecules.", "The relaxed crystal is itself among the listed phases, one from the Materials Project, and the Materials Project or the COD lists a sample in its space group.", "No moments survive from a start with parallel spins.", "The band gap is indirect, from a point near k = (0.05, 0, −0.45) to Γ. The least direct gap lies at Γ. Here k is in the reciprocal axes of the conventional cell."]}, "run_times": {"relaxation_and_ground_state": ["The learned potential PET-MAD, first guess at the structure, which DFT may not use (60 atoms): 29 s on 4 vCPUs (AMD EPYC).", "r²SCAN+rVV10 single point, 2 runs (60 atoms, 20 k-points, spin-polarised): 13 to 15 s each on 16 vCPUs (AMD EPYC).", "r²SCAN+rVV10 relaxation, 3 runs (60 atoms): from 19 s (12 k-points, 7 steps) to 26 s (20 k-points, 9 steps) on 16 vCPUs, summing to 70 s.", "r²SCAN+rVV10 single point with band energies, 3 runs (60 atoms, 20 k-points): from 14 s (bands at 28 k-points) to 28 s (bands at 74 k-points) on 16 vCPUs, summing to 58 s.", "Together these used 44 vCPU-minutes."]}}